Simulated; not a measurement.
{"stack_from_the_bottom_up": "NiSi(010) | about 12 C atoms per nm² | NiSi(010)", "subject": "The electrical resistance and the adhesion of a join that holds foreign atoms, such as an etch, a precursor or the air leaves, as at the floor of a via in a chip's wiring.", "series": ["Conductors on both sides of about 12 C atoms per nm² (what changes is the conductor)", "C between two crystals of NiSi(010) (what changes is its amount)", "About 12 foreign atoms per nm² between two crystals of NiSi(010) (what changes is their element)"], "method": {"structure": "Plane-wave PAW r²SCAN in our DFT code, at 0 K, with a smooth cutoff centred on 480 eV and no spin–orbit coupling. The slab has 121 atoms and 57 Å², with vacuum beyond it and a dipole correction. Its crystals share one plane lattice, at which each bulk was relaxed along the normal. Each lead's outer planes keep that bulk's spacing, and the upper ones move as one block. The rest was relaxed with 14 k-points in the plane and 0.2 eV of Gaussian smearing, without spin.", "search": "The learned potentials PET-MAD-XS and PET-MAD proposed forms, in 3,240 relaxations and short anneals. Those varied each crystal's translation and twin, the foreign atoms' places, those of a compound's unlike atoms, and the number of each lead's atoms at its face (by whole formula units), which come from or go to its bulk. The first, independent searches ended 0.17, 0.18, 0.30 and 0.69 J/m² over PET-MAD's lowest, and others went on from their forms, so a lower one may well exist. r²SCAN relaxed 12 forms, and the lowest that kept both leads' crystals whole is given, whose start PET-MAD had put 0.04 J/m² over its own. The faces, their orientation and the repeat were chosen, and the foreign atoms were kept at the join and from forming a gas's molecules, so their loss wasn't tried.", "resistance": "Landauer transmission at zero bias between two semi-infinite perfect crystals, from plane-wave PAW DFT in our DFT code, in r²SCAN, PBEsol and LAK (the meta-GGA of Lebeda, Aschebrock and Kümmel), all on one structure. The junction's potential comes from a slab of 217 atoms, with about 15 Å or more of each crystal, k-points that span 38 Å or more, a Gaussian smearing of 0.1 eV and no search for lower electronic states. Each crystal's potential comes from a bulk run of its own. The plane waves fade out smoothly around 480 eV in r²SCAN, 390 eV in PBEsol and 570 eV in LAK. The conductance per area, G, is averaged over the electrons' energies at 300 K, with the atoms at rest, and is summed over 74 inequivalent k-points in r²SCAN, on a fixed mesh of 12×12. With G₁ and G₂ the perfect crystals' ballistic conductances, the specific resistance is 1/G − (1/G₁ + 1/G₂)/2, a formula that takes the arriving electrons' directions to be randomised. 1 fΩ m² is 10⁻¹⁵ Ω m².", "adhesion": "The work of separation is the least that was found for a cut at the join, with the foreign atoms free to take any place on either face, so a fast crack may need more. The leads' atoms only relax after each such move, though that can rebuild a face. None comes from or goes to the bulk on parting, so the faces keep any vacancies of the join. The potentials relaxed 926 partings, and r²SCAN their best 5. Those came from two independent searches, whose works differed by 0.37 J/m² (14.5%). They tried other places for the foreign atoms only in cuts that ran among them or within about a plane of the nearest, though then from any depth, and only relaxed the other cuts. Each half keeps the stack's plane lattice, and was shaken and relaxed by r²SCAN, with no other search for reconstructions. The energies are single points with 30 k-points and 0.15 eV of smearing, extrapolated to none, each with a search for lower electronic states, which tries other magnetic orders in r²SCAN only. PBEsol and RPBE use r²SCAN's structures, scaled evenly to their own mean volume of the two leads."}, "checks_and_errors": {"resistance": "This method missed its lab check. On sharp joins of 27 pairs of elemental metals, the main method differed from the resistances measured in cold, mostly sputtered multilayers by a factor of 1.8 on average, with 16 too high, and several off by over threefold. A magnet counted by a quarter of the sum of its two spins' resistances. Without the 4 pairs that mix most in those samples the mean factor was 1.6. Where two pairs' measurements differ by over 75%, it ordered them rightly 83% of the time. Through a layer of h-BN it was many orders of magnitude under the one measurement, whose transferred sheet may not have been in clean contact. We found no usable measurement for a conducting liner, a residue or a compound's join. As a second code, SIESTA with TBtrans repeated 88 of our smaller junctions in PBEsol, on the same structures and by the same formula. Of those, 53 had a liner or residue, and 81 were drawn at random. It gave no result on 2 more. It hadn't finished 2 more. Our DFT code's whole resistance differed from SIESTA's by a median 1.9%, and by at most 17%.", "adhesion": "Works of adhesion missed our lab check, on 12 similar pairs, nearly all with Cu. Clean cells at 0 K differed from the measurements, most of which were made hot, by 99% of their size on average (10 too high).", "our_tests_of_these_stacks": "In 12 stacks, longer leads with refined k-points moved the resistance by under 4%, but by 9% through graphene. In eight, denser k-points moved the work by under 1%. The structure is far less sure. Nearly tied forms have differed twofold in resistance. In ten such joins a repeat of 1.6 to 2 times the area, with nearly the same amount, changed the resistance by a median 11% and by up to 33%. It changed the work by a median 11% and by up to 43%, except that the weakest join's doubled. Those changes include any misses of the searches. In 12 drawn at random, a search of twice the effort from another seed ended over 0.01 J/m² lower twice and higher twice, by up to 0.09 J/m² (about 4% of a typical work). ", "limits": "A join with foreign atoms is in the lowest form that was found with the conductors' faces free to rearrange, and not as a process would leave it. Leads of one conductor are aligned or twinned, so their clean join has no ordinary grain boundary and little or no resistance, whereas two conductors' has its own. The repeat is too small for wide islands. Semilocal functionals can make an oxide or a halide conduct too well."}, "layers_in_r²SCAN": {"lower NiSi": {"crystal": "MnP type", "axes_of_its_indices_A": [5.1, 3.3, 5.6], "surface_cells": 2, "principal_strains_in_the_plane_percent": [0.0, 0.0], "strain_along_the_normal_percent": 0.0}, "C": {"atoms": {"C": 7}, "atoms_per_nm2": 12.3, "range_of_their_heights_A": 1.83}, "upper NiSi": {"crystal": "MnP type", "axes_of_its_indices_A": [5.1, 3.3, 5.6], "surface_cells": 2, "principal_strains_in_the_plane_percent": [0.0, 0.0], "strain_along_the_normal_percent": 0.0, "least_angle_between_its_closest_rows_and_those_of_the_crystal_below_deg": 0}, "the_conductor's_atoms_at_the_join_beyond_two_perfect_faces": 2}, "resistance": {"by_method": {"r²SCAN": {"specific_resistance_fOhm_m2": 2.16, "conductance_per_fOhm_m2": 0.2527, "perfect_crystal's_ballistic_conductance_per_fOhm_m2": 0.557, "percent_of_channels_reflected": 54.7, "change_in_the_resistance_on_every_other_k_point_percent": 1.5}, "PBEsol": {"specific_resistance_fOhm_m2": 2.08, "conductance_per_fOhm_m2": 0.2607, "perfect_crystal's_ballistic_conductance_per_fOhm_m2": 0.57, "percent_of_channels_reflected": 54.2, "change_in_the_resistance_on_every_other_k_point_percent": 0.4}, "LAK": {"specific_resistance_fOhm_m2": 2.24, "conductance_per_fOhm_m2": 0.2473, "perfect_crystal's_ballistic_conductance_per_fOhm_m2": 0.554, "percent_of_channels_reflected": 55.4, "change_in_the_resistance_on_every_other_k_point_percent": 1.5}}, "range_across_methods_as_percent_of_their_mean": 7.4, "what_it_adds_to_a_via_of_10_by_10_nm_in_r²SCAN_ohm": 21.6}, "adhesion": {"the weakest cut": {"work_of_separation_J_m2": {"r²SCAN": 2.57, "PBEsol": 2.75, "RPBE": 1.96}, "C_atoms_on_each_half": {"lower": 6, "upper": 1}, "outer_layers_of_each_relaxed_half_ending_at_its_face": {"lower": "4 Ni + 4 Si / 6 C + 5 Si + 4 Ni (over 2.1 Å)", "upper": "4 Ni + 4 Si / 4 Ni + 4 Si / 5 Ni + 4 Si + 1 C (over 0.8 Å)"}, "work_functions_of_the_parted_faces_in_r²SCAN_eV": {"lower half": 4.69, "upper half": 4.96}}}, "other_low_forms": [{"r²SCAN_energy_over_the_given_form_J_m2": 0.029, "the_conductor's_atoms_at_the_join_beyond_two_perfect_faces": 4, "r²SCAN_specific_resistance_fOhm_m2": 2.05}, {"r²SCAN_energy_over_the_given_form_J_m2": 0.127, "r²SCAN_specific_resistance_fOhm_m2": 1.87}], "with_copper_for_comparison": {"Cu(111) | about 12 C atoms per nm² | Cu(111)": {"specific_resistance_fOhm_m2": {"r²SCAN": 0.828, "PBEsol": 0.806, "LAK": 0.855}, "work_of_separation_J_m2": {"r²SCAN": 2.26, "PBEsol": 2.6, "RPBE": 1.45}, "notes": ["On parting, 10 Cu of the leads moved by over 1 Å (up to 2.8), and the work includes whatever that rebuilding gains."]}}, "bonds_and_charges_in_r²SCAN": {"C": {"its_atoms": {"C": {"atoms": 7, "mean_bader_charge_e": -0.93}}, "their_neighbours": {"C-C": {"shortest_A": 1.37, "within_1.82_A": {"for_each_atom": 1.7, "mean_A": 1.44}}, "C-Si": {"shortest_A": 1.86, "within_2.24_A": {"for_each_atom": 1.4, "mean_A": 1.97}}, "C-Ni": {"shortest_A": 1.98, "within_2.47_A": {"for_each_atom": 1.1, "mean_A": 2.13}}}, "the_leads'_atoms_within_its_range_of_heights": {"Si": {"atoms": 4, "mean_bader_charge_e": 0.98}, "Ni": {"atoms": 4, "mean_bader_charge_e": -0.38}}, "the_leads'_atoms_that_it_touches_beyond_that_range": {"Si": {"atoms": 6, "mean_bader_charge_e": 1.06}, "Ni": {"atoms": 3, "mean_bader_charge_e": -0.42}}}, "the leads' deeper relaxed planes": {"lower NiSi": {"Si": {"atoms": 10, "mean_bader_charge_e": 0.57}, "Ni": {"atoms": 12, "mean_bader_charge_e": -0.55}}, "upper NiSi": {"Ni": {"atoms": 12, "mean_bader_charge_e": -0.53}, "Si": {"atoms": 12, "mean_bader_charge_e": 0.54}}}, "net_bader_charge_e_per_nm2": {"C": -11.5}}, "notes": ["From the bottom up, the repeat's layers of atoms around the C are 4 Ni + 4 Si / 4 Ni + 4 Si / 3 Ni + 3 Si + 1 C / 6 C + 2 Ni + 2 Si (over 0.7 Å) / 4 Ni + 4 Si / 4 Ni + 4 Si, with 1.6, 1.6, 1.6, 1.7 and 1.6 Å between their mean heights. Those foreign atoms have 6 bonds to each other. The plane there that the fewest bonds between the leads' atoms cross has 40% as many as in the lower crystal, counting a bond as fading from 2.33 to 2.6 Å.", "On parting, 2 Ni + 1 Si of the leads moved by over 1 Å (up to 2.2), and the work includes whatever that rebuilding gains."], "structure": {"about": "The relaxed slab. Its first 24 atoms and its next 24 are perfect crystal, which the lower and the upper lead continue.", "cell_A": [[7.5596, 0.0, 0.0], [0.6488, 7.5317, 0.0], [0.0, 0.0, 38.0]], "atoms_A": [["Si", 5.683, 3.921, 9.844], ["Si", 1.579, 0.156, 9.844], ["Si", 6.043, 0.783, 9.844], ["Si", 2.587, 4.549, 9.844], ["Ni", 2.607, 2.285, 9.844], ["Ni", 6.711, 6.051, 9.844], ["Ni", 4.482, 7.474, 9.844], ["Ni", 0.378, 3.708, 9.844], ["Si", 4.123, 1.502, 8.172], ["Si", 0.668, 5.268, 8.172], ["Si", 5.132, 5.895, 8.172], ["Si", 1.027, 2.13, 8.172], ["Ni", 6.333, 2.343, 8.172], ["Ni", 2.878, 6.109, 8.172], ["Ni", 0.0, 0.0, 8.172], ["Ni", 4.104, 3.766, 8.172], ["Si", 5.683, 3.921, 6.5], ["Si", 1.579, 0.156, 6.5], ["Si", 6.043, 0.783, 6.5], ["Si", 2.587, 4.549, 6.5], ["Ni", 2.607, 2.285, 6.5], ["Ni", 6.711, 6.051, 6.5], ["Ni", 4.482, 7.474, 6.5], ["Ni", 0.378, 3.708, 6.5], ["Ni", 6.921, 6.016, 26.381], ["Ni", 2.817, 2.251, 26.381], ["Ni", 0.587, 3.673, 26.381], ["Ni", 4.692, 7.439, 26.381], ["Si", 1.789, 0.121, 26.381], ["Si", 5.893, 3.887, 26.381], ["Si", 2.797, 4.514, 26.381], ["Si", 6.253, 0.748, 26.381], ["Ni", 3.088, 6.074, 28.053], ["Ni", 6.543, 2.308, 28.053], ["Ni", 4.314, 3.731, 28.053], ["Ni", 0.859, 7.497, 28.053], ["Si", 0.878, 5.233, 28.053], ["Si", 4.333, 1.468, 28.053], ["Si", 1.237, 2.095, 28.053], ["Si", 5.342, 5.861, 28.053], ["Ni", 6.921, 6.016, 29.725], ["Ni", 2.817, 2.251, 29.725], ["Ni", 0.587, 3.673, 29.725], ["Ni", 4.692, 7.439, 29.725], ["Si", 1.789, 0.121, 29.725], ["Si", 5.893, 3.887, 29.725], ["Si", 2.797, 4.514, 29.725], ["Si", 6.253, 0.748, 29.725], ["Si", 5.782, 4.054, 16.451], ["Si", 1.257, 2.068, 18.006], ["Si", 2.686, 4.627, 16.371], ["Ni", 2.566, 2.414, 16.194], ["Ni", 6.885, 6.07, 16.429], ["Ni", 6.526, 2.269, 18.19], ["Ni", 0.461, 3.756, 16.496], ["Si", 4.173, 1.381, 14.991], ["Si", 0.729, 5.312, 14.8], ["Si", 5.063, 6.072, 14.984], ["Si", 0.939, 2.077, 14.813], ["Ni", 6.292, 2.37, 14.862], ["Ni", 2.86, 6.061, 14.582], ["Ni", 7.512, 0.041, 14.732], ["Ni", 4.187, 3.82, 14.846], ["Si", 5.684, 3.944, 13.16], ["Si", 1.585, 0.186, 13.165], ["Si", 6.003, 0.804, 13.173], ["Si", 2.572, 4.463, 13.108], ["Ni", 2.645, 2.251, 13.259], ["Ni", 6.67, 6.056, 13.23], ["Ni", 4.494, 7.476, 13.171], ["Ni", 0.36, 3.697, 13.172], ["Si", 4.117, 1.502, 11.512], ["Si", 0.631, 5.285, 11.523], ["Si", 5.139, 5.891, 11.52], ["Si", 1.05, 2.141, 11.537], ["Ni", 6.333, 2.348, 11.502], ["Ni", 2.869, 6.1, 11.531], ["Ni", -0.004, 0.015, 11.517], ["Ni", 4.107, 3.754, 11.491], ["Ni", 7.021, 6.004, 19.855], ["Ni", 2.842, 2.22, 19.731], ["Ni", 0.598, 3.672, 19.661], ["Ni", 4.714, 7.355, 19.829], ["Si", 1.812, 0.134, 19.72], ["Si", 5.898, 4.066, 19.745], ["Si", 2.781, 4.495, 19.696], ["Si", 6.139, 0.705, 19.785], ["Ni", 3.055, 6.06, 21.418], ["Ni", 6.53, 2.338, 21.323], ["Ni", 4.295, 3.749, 21.369], ["Ni", 0.882, 7.513, 21.381], ["Si", 0.923, 5.205, 21.392], ["Si", 4.311, 1.473, 21.375], ["Si", 1.24, 2.11, 21.366], ["Si", 5.308, 5.869, 21.388], ["Ni", 6.923, 6.018, 23.009], ["Ni", 2.821, 2.25, 23.072], ["Ni", 0.583, 3.661, 23.06], ["Ni", 4.694, 7.445, 23.072], ["Si", 1.79, 0.136, 23.048], ["Si", 5.888, 3.882, 23.034], ["Si", 2.787, 4.504, 23.066], ["Si", 6.254, 0.766, 23.009], ["Ni", 3.089, 6.079, 24.715], ["Ni", 6.538, 2.31, 24.708], ["Ni", 4.316, 3.734, 24.718], ["Ni", 0.851, 7.504, 24.703], ["Si", 0.871, 5.242, 24.712], ["Si", 4.345, 1.471, 24.725], ["Si", 1.232, 2.089, 24.722], ["Si", 5.352, 5.858, 24.705], ["Si", 0.815, 5.358, 18.09], ["C", 5.096, 3.637, 18.124], ["C", 4.413, 2.449, 18.187], ["Ni", 0.021, 0.073, 18.212], ["C", 3.615, 0.118, 17.571], ["C", 5.176, 7.433, 16.414], ["C", 3.365, 6.817, 18.242], ["C", 2.847, 5.448, 18.041], ["C", 3.418, 1.6, 17.795], ["Si", 6.255, 0.793, 16.52]]}, "run_times": ["r²SCAN relaxation of a bulk crystal, in our DFT code (8 atoms): 23 s on 16 vCPUs (AMD EPYC).", "r²SCAN relaxation of the bulk crystals on their common plane lattice, in our DFT code (8 atoms): 51 s on 16 vCPUs (AMD EPYC).", "search for the stack's forms with the learned potentials PET-MAD-XS and PET-MAD, 13 runs (119 to 127 atoms): 1,564 to 6,343 s each on 16 vCPUs (AMD EPYC, Intel Xeon).", "r²SCAN relaxation of the stack, in our DFT code, 12 runs (119 to 127 atoms): 339 to 3,040 s each on 16 vCPUs (AMD EPYC, Intel Xeon, Intel Xeon 6975P-C, Intel Xeon Platinum 8488C).", "r²SCAN single point of a strained bulk crystal, in our DFT code (8 atoms): 81 s on 16 vCPUs (AMD EPYC).", "r²SCAN single point, in our DFT code, 3 runs (121 to 123 atoms): 45 to 47 s each on one H100.", "search for the weakest cut with the learned potentials PET-MAD-XS and PET-MAD, 2 runs (121 atoms): 683 to 713 s each on 16 vCPUs (AMD EPYC).", "r²SCAN relaxation of one of the parted halves, in our DFT code, 10 runs (56 to 65 atoms): 81 to 342 s each on 16 vCPUs (AMD EPYC, AMD EPYC 9755, Intel Xeon, Intel Xeon 6975P-C).", "r²SCAN single point, in our DFT code, 2 runs (58 to 63 atoms): 770 to 1,086 s each on 16 vCPUs (AMD EPYC 9755).", "PBEsol relaxation of a bulk crystal, in our DFT code (8 atoms): 32 s on 16 vCPUs (AMD EPYC).", "PBEsol single point, in our DFT code, 2 runs (58 to 63 atoms): 472 to 500 s each on 16 vCPUs (Intel Xeon).", "RPBE relaxation of a bulk crystal, in our DFT code (8 atoms): 24 s on 16 vCPUs (AMD EPYC).", "RPBE single point, in our DFT code, 2 runs (58 to 63 atoms): 251 to 434 s each on 16 vCPUs (AMD EPYC, Intel Xeon).", "PBEsol single point, in our DFT code (121 atoms): 26 s on one H100.", "RPBE single point, in our DFT code (121 atoms): 33 s on one H100.", "r²SCAN transmission in our DFT code, 3 runs (217 to 219 atoms): 66 to 75 s each on one H100.", "PBEsol transmission in our DFT code (217 atoms): 52 s on one H100.", "LAK transmission in our DFT code (217 atoms): 100 s on one H100."]}